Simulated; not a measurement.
{"formula": "Rb2LiAlBr6", "space_group": "P-3m1", "property": "refractive index and optical absorption", "method": {"name": "r²SCAN+rVV10 by independent particles, moved to HSE06's gap, without excitons, local fields, phonons or spin–orbit coupling", "program": "dft", "known_error": "In our tests on 54 crystals with direct gaps over 1.2 eV, it missed the refractive index measured below the gap by 3% on average, while Abbe numbers were about a quarter too high, and absorption near the edge was often only half the measured."}, "notes": ["The onsets rest on HSE06's gap, which is too narrow in such halides, and leave out excitons, which lower a real edge and so take back part of that error. In our tests on five, that gap lay from 1.5 eV under the measured edge of absorption to 0.3 above it.", "The remaining notes are on the crystal's structure and ground state.", "The gap of a halide in r²SCAN+rVV10 is typically 25 to 35% too narrow, by our tests."], "structure": {"cell": {"a": 7.303, "c": 6.29}, "sites": [["Rb", "2d", "1/3", "2/3", 0.2622], ["Li", "1a", 0, 0, 0], ["Al", "1b", 0, 0, 0.5], ["Br", "6i", 0.1617, 0.8383, 0.7316]], "relaxed_in": "r²SCAN+rVV10", "starting_structure": "a calculated one from the Alexandria database"}, "values": {"refractive_index_at_long_wavelengths": 1.79, "electronic_permittivity": 3.21, "refractive_index_at_589_nm": 1.83, "refractive_index_at_589_nm_by_polarisation": {"across c": 1.83, "along c": 1.82}, "birefringence_at_long_wavelengths": 0.003, "birefringence_at_589_nm": 0.004, "abbe_number": 36, "onset_of_direct_absorption_at_1_per_μm_eV": 4.77, "onset_above_band_gap_eV": 0.43, "onset_of_direct_absorption_at_10_per_μm_eV": 5.79, "direct_absorption_at_589_nm_per_μm": 0, "efficiency_of_an_ideal_solar_cell_0.5_μm_thick_by_direct_absorption_percent": 0.0}, "ground_state": {"method": "r²SCAN+rVV10", "program": "dft", "energy_above_hull_meV_per_atom": 13, "magnetic_order": "none"}, "notes_on_the_results": {"notes": ["Every transition is moved up by 0.59 eV, which makes the least direct gap 4.34 eV, as in HSE06. That is also its band gap.", "The transition across r²SCAN+rVV10's least direct gap, at Γ, is forbidden or nearly so: its Kane energy 2|p|²/m is under 0.01 eV. The first transition at that point whose mean Kane energy is 1 eV or more lies 0.43 eV higher.", "Direct absorption that is under 1 per μm, but can still matter in a thick piece, begins at the least direct gap of 4.34 eV.", "Some polarisation reaches 1 per μm at 4.76 eV, and at 4.94 eV all of them do, a spread of 0.19 eV. By axis, it is first reached at 4.76 eV across c and 4.94 eV along c.", "Up to 11 eV, the mean ε₂, smoothed by 0.1 eV, has peaks of 0.69 at 5.8 eV and 7.6 at 8.4 eV."]}, "run_times": {"this_property": ["HSE06 single point with band energies (10 atoms, 3×3×3 k-mesh, bands at 3 k-points): 15 s on 16 vCPUs (Intel Xeon).", "r²SCAN+rVV10 single point with independent-particle optics (10 atoms, 80 k-points, 85 bands, k·p interpolation between the k-points): 45 s on 4 vCPUs (Intel Xeon).", "r²SCAN+rVV10 single point with independent-particle optics (10 atoms, 80 k-points, 1 k-point for the optics, 26 empty bands): 20 s on 4 vCPUs (Intel Xeon).", "Together these used 8.3 vCPU-minutes."]}}